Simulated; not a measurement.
{"formula": "K4UTa3O12", "space_group": "Im-3m", "property": "altermagnetism and spin splitting", "method": {"name": "r²SCAN+U (U = 1 eV on uranium)", "program": "dft", "known_error": "Its classing of a given order agreed with a second analysis for all 137 antiferromagnets in our tests, so it is as sure as the calculated order and structure."}, "notes": ["These values belong to the calculated collinear order, which may well not be the real one, and another order would have others.", "In the calculated order, spins are opposed in half of the U–U pairs at 7.05 Å and in 2/3 at 8.15 Å. The real crystal's pattern can be another.", "The values leave out spin–orbit coupling.", "The remaining notes are on the crystal's structure and ground state.", "The moments on uranium are the spins alone, without the orbital moment, which opposes the spin and is usually as large or larger. The real moments on uranium, and their order, may be quite different, or they may vanish.", "In our tests on UO₂, CeO₂ and CeF₃, the gap in r²SCAN+U was about 1 to 3 eV too narrow (against the measured gaps in Chen and Kaltsoyannis, J. Phys. Chem. C 126, 11426, 2022; Lukens et al., Chemical Science, 2023; and Itoh et al., Journal of Luminescence, 2009).", "With spin–orbit coupling a gap in r²SCAN+U is usually too narrow, so it needn't be nearer the real one than the gap without.", "r²SCAN+U can choose the wrong magnetic order, or give one to a crystal that really has none."], "caution": "The crystal's structure or ground state is in some doubt; see the notes after the results.", "values": {"is_altermagnet": false, "largest_spin_moment_within_a_sphere_μB": 0.88}, "structure": {"cell": {"a": 8.146}, "sites": [["K", "8c", 0.25, 0.25, 0.25], ["U", "2a", 0, 0, 0], ["Ta", "6b", 0, 0.5, 0.5], ["O", "12d", 0.25, 0, 0.5], ["O", "12e", 0.2605, 0, 0]], "relaxed_in": "r²SCAN+U (U = 1 eV on uranium)", "starting_structure": "a calculated one from the Alexandria database"}, "ground_state": {"method": "r²SCAN+U", "program": "dft", "energy_above_hull_meV_per_atom": 29, "magnetic_order": "antiferromagnetic"}, "notes_on_the_results": {"notes": ["It isn't an altermagnet, since a translation takes one spin's atoms to the other's, which makes the two spins' bands the same at every k-point. None of the orders that were searched is one.", "The remaining notes are on the crystal's structure and ground state.", "The spins lie 7.1 Å or more apart and hardly couple, so they would be paramagnetic at all but the lowest temperatures.", "The ground state's band edges weren't searched for again with spin–orbit coupling, so its gap with that may be too wide."]}}